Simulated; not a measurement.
{"formula": "Ca2HfVO6", "space_group": "C2/m", "property": "altermagnetism and spin splitting", "method": {"name": "r²SCAN+U (U = 1 eV on V)", "program": "dft", "known_error": "Its classing of a given order agreed with a second analysis for all 137 antiferromagnets in our tests, so it is as sure as the calculated order and structure."}, "notes": ["In the calculated order, spins are opposed in half of the V–V pairs at 5.47 Å and in half at 5.50 Å. The real crystal's pattern can be another.", "The values leave out spin–orbit coupling.", "The remaining notes are on the crystal's structure and ground state.", "r²SCAN+U can choose the wrong magnetic order, or give one to a crystal that really has none.", "A U can give moments to a compound with one d electron that really has none, as it does the metal SrVO₃, and VO₂, whose ions really pair."], "structure": {"cell": {"a": 9.426, "b": 5.572, "c": 5.546, "beta": 125.71}, "sites": [["Ca", "4i", 0.2487, 0, 0.7293], ["Hf", "2a", 0, 0, 0], ["V", "2d", 0, 0.5, 0.5], ["O", "4i", 0.2641, 0, 0.1687], ["O", "8j", 0.0533, 0.255, 0.3095]], "relaxed_in": "r²SCAN+U (U = 1 eV on V)", "starting_structure": "a calculated one from the Alexandria database"}, "values": {"is_altermagnet": false, "largest_spin_moment_within_a_sphere_μB": 0.78}, "ground_state": {"method": "r²SCAN+U", "program": "dft", "energy_above_hull_meV_per_atom": 40, "magnetic_order": "antiferromagnetic"}, "notes_on_the_results": {"notes": ["It isn't an altermagnet, since a translation takes one spin's atoms to the other's, which makes the two spins' bands the same at every k-point. None of the orders that were searched is one."]}}